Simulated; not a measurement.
{"formula": "Lu5Y3O12", "space_group": "I2_12_12_1", "property": "electric field gradients and quadrupole couplings", "method": {"name": "r²SCAN", "program": "dft", "known_error": "In our tests on 74 crystals, 83 quadrupole couplings of various elements lay typically 10% from the measured ones, and within 25% four times in five, though small ones can be far off."}, "notes": ["The gradients are for atoms at rest. Vzz is the tensor's principal value of largest size. A coupling is the size of eQVzz/h, for the isotope's tabulated quadrupole moment Q (Stone, IAEA, INDC(NDS)-0833, 2021). A site's number counts its element's sites in the structure's order.", "Spin–orbit coupling is left out, which can move the gradients at and beside Lu. In our tests it moved some heavy elements' by next to nothing, and Bi's in Bi₂Se₃ by over half.", "The remaining notes are on the crystal's structure and ground state.", "The gap in r²SCAN is typically 20 to 30% too narrow, by our tests."], "caution": "Some of these results are doubtful; see the notes after them.", "structure": {"cell": {"a": 10.451, "b": 10.452, "c": 10.448}, "sites": [["Lu", "4a", 0.2169, 0, 0.25], ["Lu", "4a", 0.7183, 0, 0.25], ["Lu", "4b", 0.25, 0.7181, 0], ["Lu", "4c", 0, 0.25, 0.2828], ["Lu", "4c", 0, 0.25, 0.7809], ["Y", "4b", 0.25, 0.2187, 0], ["Y", "8d", -0.0003, 0.4983, 0.501], ["O", "8d", 0.0966, 0.141, 0.1317], ["O", "8d", 0.1002, 0.3556, 0.6301], ["O", "8d", 0.1302, 0.0993, 0.8552], ["O", "8d", 0.1306, 0.4003, 0.357], ["O", "8d", 0.1412, 0.3717, 0.8986], ["O", "8d", 0.1436, 0.1307, 0.4006]], "relaxed_in": "r²SCAN", "starting_structure": "a guess, made by putting other elements into another crystal's structure, and relaxing or resizing it with learned potentials"}, "values": {"sites": {"Lu1": {"Vzz_1e21_V_per_m2": -11.9, "asymmetry": 0.38, "isotope": "175Lu", "quadrupole_coupling_size_MHz": 1007, "highest_NQR_line_MHz": 212}, "Lu2": {"Vzz_1e21_V_per_m2": -11.7, "asymmetry": 0.15, "isotope": "175Lu", "quadrupole_coupling_size_MHz": 990, "highest_NQR_line_MHz": 212}, "Lu3": {"Vzz_1e21_V_per_m2": -12.6, "asymmetry": 0.14, "isotope": "175Lu", "quadrupole_coupling_size_MHz": 1059, "highest_NQR_line_MHz": 227}, "Lu4": {"Vzz_1e21_V_per_m2": -13.6, "asymmetry": 0.21, "isotope": "175Lu", "quadrupole_coupling_size_MHz": 1146, "highest_NQR_line_MHz": 244}, "Lu5": {"Vzz_1e21_V_per_m2": -13.8, "asymmetry": 0.25, "isotope": "175Lu", "quadrupole_coupling_size_MHz": 1165, "highest_NQR_line_MHz": 248}, "Y1": {"Vzz_1e21_V_per_m2": -6.8, "asymmetry": 0.39}, "Y2": {"Vzz_1e21_V_per_m2": 12.4, "asymmetry": 0.09}, "O1": {"Vzz_1e21_V_per_m2": -1.07, "asymmetry": 0.9, "Vzz_axis": "at 54° to its shortest bond (to Lu)", "isotope": "17O", "quadrupole_coupling_size_MHz": 0.663, "highest_NQR_line_MHz": 0.178}, "O2": {"Vzz_1e21_V_per_m2": 1.24, "asymmetry": 0.99, "isotope": "17O", "quadrupole_coupling_size_MHz": 0.769, "highest_NQR_line_MHz": 0.204}, "O3": {"Vzz_1e21_V_per_m2": 1.54, "asymmetry": 0.82, "Vzz_axis": "at 70° to its shortest bond (to Lu)", "isotope": "17O", "quadrupole_coupling_size_MHz": 0.954, "highest_NQR_line_MHz": 0.26}, "O4": {"Vzz_1e21_V_per_m2": 1.4, "asymmetry": 0.84, "Vzz_axis": "at 71° to its shortest bond (to Lu)", "isotope": "17O", "quadrupole_coupling_size_MHz": 0.865, "highest_NQR_line_MHz": 0.235}, "O5": {"Vzz_1e21_V_per_m2": 1.46, "asymmetry": 0.76, "Vzz_axis": "at 22° to its shortest bond (to Lu)", "isotope": "17O", "quadrupole_coupling_size_MHz": 0.901, "highest_NQR_line_MHz": 0.248}, "O6": {"Vzz_1e21_V_per_m2": 1.36, "asymmetry": 0.82, "Vzz_axis": "at 71° to its shortest bond (to Lu)", "isotope": "17O", "quadrupole_coupling_size_MHz": 0.84, "highest_NQR_line_MHz": 0.229}}}, "ground_state": {"method": "r²SCAN", "program": "dft", "energy_above_hull_meV_per_atom": 2, "magnetic_order": "none"}, "notes_on_the_results": {"notes": ["By Löwdin's projections, O3's p orbital along the axis of Vzz holds 1.66 electrons, and the two across it 1.68 each on average; O4's p orbital along the axis of Vzz holds 1.66 electrons, and the two across it 1.68 each on average; O5's p orbital along the axis of Vzz holds 1.66 electrons, and the two across it 1.68 each on average. These counts move charge from anions to cations, so they compare only between sites with like neighbours, and to about 0.03 electron. In our tests an imbalance of under 0.2 electron followed the gradient poorly.", "Where the asymmetry is near 1, Vzz's sign and axis say little."]}, "run_times": {"this_property": ["r²SCAN single point with electric field gradients (40 atoms, 72 k-points): 29 s on 16 vCPUs (AMD EPYC).", "r²SCAN single point (40 atoms, 72 k-points): 49 s on 16 vCPUs (AMD EPYC).", "Together these used 21 vCPU-minutes."]}}